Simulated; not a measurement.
{"formula": "MnP5O15", "space_group": "P2_1/m", "property": "orbital make-up of the electronic states", "method": {"name": "r²SCAN+U+rVV10 (U = 1.7 eV on Mn), with Löwdin's projections of the states", "program": "our DFT code", "known_error": "In our tests on eleven compounds of Cr to Ni, VASP's U, which acts on other orbitals than our DFT code's, gave the d states 1 to 9 points more of the valence edge, in one made the lowest empty state another band's, and moved the d states' centre up by up to 0.4 eV and the anion's p down by up to 0.6 in the five where those were compared, while another choice of orbitals often changes a share by 10 to 60% of itself."}, "notes": ["Our DFT code projects the states on free atoms' orbitals, made orthogonal by Löwdin's method, and our own script averages over energy, so counts and shares are approximate.", "A shell's centre is the mean energy of the middle 80% of its filled states, over all its element's atoms, and its marks are the means around their 10% and 90% points. Its count includes its share of the bonds, so a formally empty shell has one too.", "Energies are from the valence-band top, and states are counted down to −12 eV. A shell may have gaps between its marks, so its centre is a mean and needn't be a level. Weight in a distant band can pull a mark far out, and the centre too.", "The U lowers the filled states of the shell that it acts on and raises the empty ones, so these figures depend on its size.", "The shares of the highest filled and the lowest empty state are means over any states that are degenerate with them. Those within 0.3 eV can differ, since a flatter band nearby can outweigh that state.", "The rest of the states lies in shells that aren't named, such as most elements' outer s, or in no orbital, as between the atoms. Most metals' empty p shells aren't projected on, so their neighbours' counts and shares take in part of that weight.", "The remaining notes are on the crystal's structure and ground state.", "In our tests on oxides, the gap in r²SCAN with a U missed measured ones by 0.5 eV on average, and was about as often too wide as too narrow.", "r²SCAN+U+rVV10 can choose the wrong magnetic order, or give one to a crystal that really has none."], "caution": "Some of these results are doubtful; see the notes after them.", "structure": {"cell": {"a": 4.934, "b": 13.309, "c": 8.734, "beta": 102.53}, "sites": [["Mn", "2a", 0, 0, 0], ["P", "2e", 0.0255, 0.25, 0.4915], ["P", "4f", 0.1521, 0.0705, 0.682], ["P", "4f", 0.5007, 0.1398, 0.9794], ["O", "2e", 0.3158, 0.25, 0.465], ["O", "2e", 0.4463, 0.25, 0.0329], ["O", "2e", 0.8376, 0.25, 0.3312], ["O", "4f", -0.0229, 0.0263, 0.7898], ["O", "4f", 0.038, 0.6599, 0.4034], ["O", "4f", 0.1899, 0.623, -0.0193], ["O", "4f", 0.2837, 0.0064, 0.5859], ["O", "4f", 0.3388, 0.0697, 0.062], ["O", "4f", 0.3891, 0.1397, 0.799]], "relaxed_in": "r²SCAN+U+rVV10 (U = 1.7 eV on Mn)", "starting_structure": "a calculated one from the Alexandria database"}, "values": {"filled_shells": {"Mn 3d": {"electrons_per_atom": 4.7, "centre_eV": -5.05, "lower_mark_eV": -7.4, "upper_mark_eV": -2.1}, "P 3p": {"electrons_per_atom": 1.1, "centre_eV": -6.18, "lower_mark_eV": -10.3, "upper_mark_eV": -1.9}, "O 2p": {"electrons_per_atom": 4.9, "centre_eV": -3.6, "lower_mark_eV": -7.9, "upper_mark_eV": -0.9}}, "shares_within_0.3_eV_of_the_valence_band_top_percent": {"O 2p": 92, "P 3p": 4, "Mn 3d": 1, "the rest": 3}, "shares_within_0.3_eV_of_the_conduction_band_bottom_percent": {"O 2p": 96, "P 3p": 2, "the rest": 2}, "shares_of_the_highest_filled_state_percent": {"O 2p": 93, "P 3p": 4, "the rest": 3}, "shares_of_the_lowest_empty_state_percent": {"O 2p": 96, "P 3p": 2, "the rest": 2}, "other_spins_edge_below_the_valence_band_top_eV": 0.0, "other_spins_edge_above_the_conduction_band_bottom_eV": 0.41, "top_and_bottom_have_opposite_spins": true}, "ground_state": {"method": "r²SCAN+U+rVV10", "program": "our DFT code", "energy_above_hull_meV_per_atom": 107, "magnetic_order": "ferromagnetic", "kind_of_order_is_decided_in_this_method": false}, "notes_on_the_results": {"notes": ["What a shell has below the lowest energy that is counted, as in the 2s bands of N, O and F, is left out, so its count can be short. That limit may run through a band here, so the marks and centres of P 3p may depend on it.", "The remaining notes are on the crystal's structure and ground state.", "The crystal's relaxation moved far from the starting structure.", "The magnetic order is undecided, since the lowest states are too close to rank with confidence."]}, "run_times": {"this_property": ["Our DFT code, r²SCAN+U+rVV10 single point with density of states (42 atoms, 72 k-points, 420-point k-mesh for the density of states, spin-polarised): 14 min on 16 vCPUs (AMD EPYC)."]}}